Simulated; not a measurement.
{"formula": "HfIn2", "space_group": "Cmcm", "property": "plasma frequency and Fermi velocity", "method": {"name": "r²SCAN", "program": "The DFT code and BoltzTraP2 26.3.1", "known_error": "In our tests on 28 metals, its plasma frequencies missed the measured ones by 13% in the median and were mostly too high, most of all in the magnets Fe and FeSn, at 1.7 and 2.6 times the measured."}, "notes": ["BoltzTraP2 interpolated the bands from 264 irreducible k-points. The sums over the Fermi surface are at 300 K, without spin–orbit coupling. The plasma frequency is Drude's, unscreened. All electrons are taken to have one mean free path λ, which isn't calculated. Correlations that make electrons heavier are left out."], "caution": "The crystal's structure or ground state is in some doubt; see the notes after the results.", "values": {"plasma_frequency_eV": 4.08, "rms_fermi_velocity_1e5_m_per_s": 4.94, "resistivity_times_mean_free_path_1e-16_ohm_m2": 16.1, "lowest_plasma_frequency_eV": 3.6, "highest_plasma_frequency_eV": 4.67, "resistivity_times_mean_free_path_along_best_axis_1e-16_ohm_m2": 11.3, "resistivity_times_mean_free_path_along_worst_axis_1e-16_ohm_m2": 22.0}, "structure": {"cell": {"a": 4.37, "b": 14.688, "c": 4.149}, "sites": [["Hf", "4c", 0, 0.0837, 0.25], ["In", "4c", 0, 0.4275, 0.25], ["In", "4c", 0, 0.7495, 0.25]], "relaxed_in": "r²SCAN", "starting_structure": "a calculated one from the Alexandria database"}, "ground_state": {"method": "r²SCAN", "program": "dft", "energy_above_hull_meV_per_atom": 75, "magnetic_order": "none"}, "notes_on_the_results": {"notes": ["The plasma frequency is 4.67 eV along c, 3.88 along b and 3.60 along a, with a root mean square of 4.08. On their own k-mesh, these sums have 0.58 states per eV and atom at the Fermi level.", "The resistivity times λ is 11.3 × 10⁻¹⁶ Ω m² along c, 19.0 along b and 22.0 along a, with a harmonic mean of 16.1.", "The remaining notes are on the crystal's structure and ground state.", "Another structure of this formula, one built by analogy with a form of ZrIn₂, in space group I4_1/amd, lies 46 meV per atom below the crystal."]}, "run_times": {"this_property": ["r²SCAN single point with band energies (6 atoms, 336 k-points, bands at 110 k-points): 30 s on 4 vCPUs (Intel Xeon).", "r²SCAN single point with band energies, 2 runs (6 atoms, 336 k-points): 12 s (bands at 264 k-points) and 13 s (bands at 320 k-points) on 16 vCPUs (Intel Xeon).", "BoltzTraP2, band interpolation and Boltzmann transport, 2 runs (6 atoms, 5 bands): 6 s (110 irreducible k-points) and 7 s (264 irreducible k-points) on 4 vCPUs (AMD EPYC).", "Together these used 9.5 vCPU-minutes."]}}